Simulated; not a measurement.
{"material": "amorphous Ge₂₉Sb₁₉Si₁₃Se₃₉", "nominal_atomic_percent": {"Ge": 29.0, "Sb": 19.0, "Se": 39.0, "Si": 13.0}, "how_its_cells_were_made": "A learned potential (a NEP) cooled 6 melts of about 100 atoms (starting temperature 1200 K) at 0.7 K/ps, under 0.3 GPa, and another, PET-MAD, annealed them. VASP, in r²SCAN+rVV10 without spin, then relaxed each glass's atoms and volume at 0 K. The melts were cooled under a load, which was chosen to bring six trial glasses near their measured densities. So fast a quench leaves more disorder than a real glass has, and the composition may really crystallise or unmix.", "cell": "Number 4 of 6. One cell's values scatter about the glass's.", "atoms_in_the_cell": {"Ge": 30, "Sb": 20, "Se": 40, "Si": 13}, "structure": {"method": "A learned potential's quench, last relaxed in r²SCAN+rVV10 by our DFT code.", "cubic_cell_side_angstrom": 14.148, "positions_angstrom": {"Ge": [[3.78, 8.1, 6.68], [2.42, 13.92, 7.54], [14.07, 13.81, 7.21], [10.63, 3.31, 13.04], [9.17, 5.78, 1.67], [0.19, 5.58, 2.64], [6.38, 3.13, 4.82], [6.73, 5.15, 12.55], [2.03, 11.48, 14.02], [8.64, 4.48, 13.87], [11.05, 3.36, 10.68], [3.03, 0.36, 1.35], [12.6, 1.99, 9.41], [7.62, 8.8, 1.99], [11.61, 5.62, 9.92], [5.89, 3.02, 11.55], [4.28, 9.03, 9.83], [1.8, 11.11, 3.6], [11.13, 7.39, 1.77], [4.12, 4.45, 1.74], [7.61, 2.53, 0.81], [6.99, 6.43, 2.79], [4.81, 5.87, 13.89], [12.15, 6.11, 3.73], [1.08, 13.33, 2.56], [11.93, 11.29, 5.27], [3.29, 5.71, 11.9], [9.72, 1.51, 1.78], [12.57, 1.15, 5.81], [1.73, 7.58, 1.95]], "Sb": [[3.24, 4.03, 7.63], [13.64, 2.17, 13.72], [12.53, 4.63, 0.38], [9.35, 13.55, 3.39], [9.07, 3.04, 5.2], [3.31, 6.43, 9.29], [10.8, 3.94, 2.71], [12.0, 7.45, 6.05], [5.66, 0.96, 6.14], [1.05, 3.17, 3.52], [13.1, 0.84, 3.15], [5.51, 2.54, 8.69], [9.93, 0.37, 6.06], [0.12, 5.85, 9.44], [11.08, 0.78, 13.79], [9.35, 8.6, 5.47], [2.88, 5.31, 3.99], [5.4, 5.31, 6.18], [1.62, 0.93, 11.37], [2.12, 2.81, 0.86]], "Se": [[6.97, 12.85, 9.05], [13.62, 8.47, 9.28], [5.04, 8.23, 0.13], [13.75, 4.79, 6.91], [0.78, 2.56, 9.52], [7.21, 11.53, 5.62], [11.05, 7.06, 11.74], [11.28, 12.26, 8.81], [1.34, 7.65, 5.98], [3.12, 10.43, 1.67], [12.88, 9.26, 4.04], [0.01, 12.53, 0.55], [9.1, 9.75, 9.96], [3.83, 12.13, 4.7], [3.48, 0.03, 9.67], [9.11, 12.71, 11.91], [5.06, 0.58, 2.6], [4.78, 8.6, 4.35], [0.01, 11.69, 6.13], [9.83, 9.29, 2.99], [8.26, 6.33, 4.92], [11.73, 12.6, 2.98], [6.7, 1.3, 13.08], [3.47, 3.28, 12.05], [3.1, 1.35, 5.85], [9.19, 2.61, 9.34], [10.1, 6.05, 8.01], [5.93, 10.65, 11.88], [6.94, 7.08, 11.11], [14.1, 13.05, 11.1], [8.64, 8.97, 13.94], [13.91, 8.67, 0.8], [3.54, 13.27, 13.46], [12.07, 10.56, 12.25], [6.96, 4.64, 8.16], [2.64, 10.11, 7.98], [0.96, 6.07, 12.56], [6.16, 9.18, 8.17], [6.55, 10.99, 2.17], [1.98, 9.95, 12.15]], "Si": [[12.94, 13.75, 9.32], [5.81, 2.79, 2.43], [0.46, 8.33, 12.84], [12.77, 8.53, 11.4], [7.71, 11.4, 10.66], [10.55, 11.33, 10.77], [6.01, 11.38, 7.58], [12.26, 3.08, 7.27], [3.74, 11.9, 7.09], [6.72, 8.64, 12.79], [1.03, 8.78, 4.05], [9.98, 3.78, 7.5], [5.63, 10.65, 4.22]]}}, "density": {"method": "The volume that VASP's r²SCAN+rVV10 gave after the learned potential's quench.", "known_error": "It was about 4% under the measured density in 32 chalcogenide glasses and films.", "g_per_cm3": 4.77}, "thermal_conductivity": {"method": "Calculated by the harmonic theory of Allen and Feldman, in r²SCAN+rVV10 without spin, by our plane-wave PAW DFT code. That relaxed the cell's atoms again at its volume, to 0.003 eV/Å, and found its force constants by perturbation theory, at 300 eV and Γ. They were interpolated to 4×4×4 wavevectors. The long-ranged forces of the Born charges are left out in this cell, where the filled and empty levels at that k-point, which may be a defect's, lie within 0.5 eV, and the levels there are smeared by 0.05 eV. A mode's diffusivity sums its couplings to the others by the heat flux, and we gave that sum's delta function a Gaussian's standard deviation of 0.43 meV, which is four spacings of the lower half of the modes. The modes have Bose–Einstein statistics, and the structure is frozen at every temperature. Anharmonicity, the long free paths of sound waves, any electrons' heat and a film's interfaces are left out.", "known_error": "It usually reads low, and it failed its check on changes. For about 35 chalcogenide glasses and films at room temperature, it gave a median of about 0.75 of the measured value, and 0.6 to 1.15 for eight in ten. Most bulk selenides read about 0.7, as did Ge₂Sb₂Te₅, the best-measured film, while one laboratory's films and two Te-rich glasses mostly read high. It followed the changes among bulk Ge–Ga–Se glasses, but among like tellurides it did worse than assuming none. Other temperatures are unchecked, and many such glasses soften or crystallise below 600 K.", "at_300_k_w_per_m_k": 0.176, "along_x_y_and_z_at_300_k_w_per_m_k": [0.193, 0.163, 0.171], "by_temperature_w_per_m_k": {"100 K": 0.157, "150 K": 0.168, "200 K": 0.172, "250 K": 0.174, "300 K": 0.176, "400 K": 0.177, "500 K": 0.177, "600 K": 0.178}}, "run_times": ["r²SCAN+rVV10 relaxation, perturbation theory and Allen–Feldman sums in our DFT code (103 atoms): 817 s on 16 vCPUs (AMD EPYC)."]}